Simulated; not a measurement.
{"formula": "Rb2AcPaTe4", "space_group": "P2/m", "property": "band gap", "method": {"name": "HSE06, without phonons or spin–orbit coupling", "program": "dft", "known_error": "In our tests HSE06 left no gap in two magnets that are measured to have one of about 1 eV or more."}, "notes": ["The calculation keeps the crystal's symmetry, so it could miss a gap that needs orbitals or charges to order, or atoms to pair.", "The remaining notes are on the crystal's structure and ground state.", "Few compounds of Pa have been made, so a missing competing phase is likelier than usual.", "A partly filled 5f shell has several states in r²SCAN, and a calculation can end in one that is up to 0.1 eV per atom above the lowest, with another gap and another ranking of the magnetic orders. In our tests, r²SCAN's volumes for metals with moments on uranium, plutonium or americium ran from 6% too small to 15% too large.", "The ground state's moments on protactinium are the spins alone, without the orbital moments that spin–orbit coupling brings. The real moments on protactinium, and their order, may be quite different, and in many such metals they vanish.", "DFT can miss strong correlation in the 5f bands of protactinium, so the real states at the Fermi level may be quite different.", "r²SCAN+rVV10 can give a metal moments that are too large, or that the real one lacks, and can choose the wrong order."], "caution": "Some of these results are doubtful; see the notes after them.", "structure": {"cell": {"a": 8.177, "b": 4.68, "c": 8.897, "beta": 107.64}, "sites": [["Rb", "1a", 0, 0, 0], ["Rb", "1e", 0.5, 0.5, 0], ["Ac", "1f", 0, 0.5, 0.5], ["Pa", "1g", 0.5, 0, 0.5], ["Te", "2m", 0.251, 0, 0.7164], ["Te", "2n", 0.275, 0.5, 0.2908]], "relaxed_in": "r²SCAN+rVV10", "starting_structure": "a calculated one from the Alexandria database"}, "values": {"band_gap_eV": 0.0}, "ground_state": {"method": "r²SCAN+rVV10", "program": "dft", "energy_above_hull_meV_per_atom": 30, "band_gap_eV": 0.0, "band_gap_with_spin_orbit_eV": 0.0, "magnetic_order": "antiferromagnetic"}, "notes_on_the_results": {"notes": ["The bands touch, cross or nearly do, so any gap is under 0.05 eV.", "The band edges aren't followed once the gap has closed, so how far the bands overlap or have crossed is unknown.", "HSE06's state is the lower of two that were found with the d or f orbitals filled differently, by 1 meV per atom.", "The remaining notes are on the crystal's structure and ground state.", "Spin–orbit coupling takes the ground state's density of states at the Fermi level from 0.29 to 0.57 per eV per atom. So large a change may come from a sharp peak, and is then unreliable."]}, "run_times": {"this_property": ["HSE06 single point with band energies, 2 runs (16 atoms, 6 k-points, bands at 5 k-points, spin-polarised): 14 to 18 min each on 32 vCPUs (Intel Xeon).", "PBEsol+U single point, 3 runs (16 atoms, 6 k-points, spin-polarised): 21 s to 4.8 min each on 4 vCPUs (Intel Xeon), summing to 5.8 min.", "PBEsol+U single point (16 atoms, 6 k-points, spin-polarised): 50 s on 16 vCPUs (Intel Xeon).", "PBEsol+U search for the lowest filling of the orbitals (16 atoms, 6 k-points, spin-polarised, light settings): 5.3 min on 4 vCPUs (Intel Xeon).", "Together these used 18 vCPU-hours."]}}